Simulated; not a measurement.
{"formula": "C8H18N2NiP2S2", "space_group": "P2_1/c", "property": "relaxed structure and formation energy", "method": {"name": "r²SCAN+rVV10", "program": "dft", "known_error": "On molecular and organic crystals with hydrogen in our tests, none with a Hubbard U, it put 14 formation energies 0.1 eV per atom below their measured enthalpies, and made volumes 5% too small, on average. Its competing phases and elements may have used any of our builds. Put on one zero, their energies agreed within 0.13 meV per atom in nine of ten, but about one magnetic run in fifty ended in another state."}, "notes": ["The hull is built from a list of measured and predicted phases of these elements, in the same method. Most of those were relaxed by a learned potential and then loosely by DFT, which in a few left the potential's cell as it was.", "In our tests the cohesive energies of 22 transition metals missed by 0.4 eV per atom on average, and a compound carries its elements' errors in proportion.", "The formation energy leaves out zero-point energy, which matters with so much hydrogen.", "The cohesive energy is relative to free atoms, and not to free molecules.", "An organic compound can lie far above the hull and still keep, since its bonds change only over high barriers.", "The groups are judged by their atoms' distances, and leave out bonds to metals.", "A label such as H1 counts that element's sites, in the structure's order.", "Our list of phases has no other structure of this formula, so none was compared.", "In a crystal of molecules, the gap in r²SCAN+rVV10 was typically 35 to 45% narrower than by G₀W₀ in our tests."], "structure": {"cell": {"a": 6.24, "b": 6.858, "c": 17.321, "beta": 111.61}, "sites": [["N", "4e", 0.2027, 0.1333, 0.968], ["H", "4e", 0.0794, 0.022, 0.5681], ["H", "4e", 0.1167, 0.5449, 0.3125], ["H", "4e", 0.1187, 0.0284, 0.675], ["H", "4e", 0.1197, 0.615, 0.7085], ["H", "4e", 0.1508, 0.5977, 0.9027], ["H", "4e", 0.16, 0.1118, 0.2621], ["H", "4e", 0.4983, 0.2538, 0.7258], ["H", "4e", 0.5089, 0.2398, 0.6241], ["H", "4e", 0.4761, 0.5286, 0.3275], ["Ni", "2a", 0, 0, 0], ["C", "4e", 0.036, 0.1007, 0.6151], ["C", "4e", 0.0688, 0.0382, 0.203], ["C", "4e", 0.3408, 0.2086, 0.9465], ["C", "4e", 0.4493, 0.1745, 0.1653], ["P", "4e", 0.1385, 0.1507, 0.1206], ["S", "4e", 0.4722, 0.6868, 0.0842]], "relaxed_in": "r²SCAN+rVV10", "before_relaxation": {"source": "a measured one from the Crystallography Open Database", "space_group": "P2_1/c", "cell": {"a": 6.183, "b": 7.292, "c": 17.655, "beta": 108.58}, "sites": [["N", "4e", 0.202, 0.1257, 0.9626], ["H", "4e", 0.0324, 0.0566, 0.5648], ["H", "4e", 0.0787, 0.5384, 0.3087], ["H", "4e", 0.0854, 0.0558, 0.6578], ["H", "4e", 0.1442, 0.578, 0.7064], ["H", "4e", 0.1487, 0.6314, 0.8978], ["H", "4e", 0.155, 0.114, 0.2473], ["H", "4e", 0.4738, 0.2247, 0.6953], ["H", "4e", 0.4804, 0.2464, 0.6077], ["H", "4e", 0.482, 0.5822, 0.3359], ["Ni", "2a", 0, 0, 0], ["C", "4e", 0.0114, 0.1214, 0.6093], ["C", "4e", 0.0826, 0.0439, 0.2], ["C", "4e", 0.3375, 0.1963, 0.94], ["C", "4e", 0.437, 0.1959, 0.1496], ["P", "4e", 0.1336, 0.1519, 0.1151], ["S", "4e", 0.4729, 0.7064, 0.0922]]}}, "values": {"formation_energy_eV_per_atom": -0.159, "energy_above_hull_meV_per_atom": 127, "cohesive_energy_eV_per_atom": 4.14, "band_gap_eV": 2.26, "gap_is_direct": true, "least_direct_gap_eV": 2.26, "density_g_per_cm3": 1.58, "volume_Å3_per_atom": 10.44, "magnetic_order": "none", "covalent_groups_of_non_metals_per_formula_unit": {"CNS": 2, "C3H9P": 2}, "dimensions_of_bonding": 0, "is_polar": false, "nearest_neighbours_Å": {"H–C": 1.09, "N–C": 1.18, "C–S": 1.62, "C–P": 1.81, "N–Ni": 1.81}, "neighbours": {"N": "1 C at 1.18 Å and 1 Ni at 1.81 Å (C–N–Ni 176°)", "H1, H2, H3, H4, H5, H6, H7, H8 and H9": "1 C at 1.09 Å", "Ni": "2 N at 1.81 Å (180° apart) and 2 P at 2.20 Å [NiN₂P₂ square]", "C1, C2 and C4": "3 H at 1.09 Å and 1 P at 1.81 Å", "C3": "1 N at 1.18 Å and 1 S at 1.62 Å (N–C–S 179°)", "P": "3 C at 1.81 Å and 1 Ni at 2.20 Å", "S": "1 C at 1.62 Å"}, "lowest_mixture_of_other_formulas": [{"formula": "CH4", "space_group": "I-43m", "share_of_atoms": 0.492, "formation_energy_eV_per_atom": -0.258, "structure_is_from": "the Materials Project"}, {"formula": "PN3H6S", "space_group": "Pbca", "share_of_atoms": 0.167, "formation_energy_eV_per_atom": -0.44, "structure_is_from": "the Materials Project"}, {"formula": "C", "share_of_atoms": 0.144}, {"formula": "(NH4)2P2S6", "space_group": "I222", "share_of_atoms": 0.136, "formation_energy_eV_per_atom": -0.406, "structure_is_from": "our own calculations"}, {"formula": "Ni5P4", "space_group": "P6_3mc", "share_of_atoms": 0.045, "formation_energy_eV_per_atom": -0.517, "structure_is_from": "the Materials Project"}, {"formula": "NiP2", "space_group": "Pnnm", "share_of_atoms": 0.015, "formation_energy_eV_per_atom": -0.453, "structure_is_by_analogy": true}], "energy_above_that_mixture_meV_per_atom": 127}, "measured": ["Measured at an unlisted temperature: a = 6.183 Å, b = 7.292 Å, c = 17.655 Å and β = 108.58° (Kim et al., Dalton Transactions, 2003; COD 7013180). The relaxed volume is 8.7% smaller. In the measured cell, the relaxed fractional coordinates put the farthest atom 0.55 Å from its measured place."], "notes_on_the_results": {"notes": ["DFT reaches this structure both by itself and after a learned potential has taken the relaxation's first steps. No distortion of lower symmetry was looked for, except any that an order of spins or orbitals brings, so the crystal may be unstable against one.", "Its volume ends 9% smaller than in the measured structure from which it began. The calculation leaves out thermal and zero-point expansion.", "The strongest bonds, judged by their lengths, form separate NiC₈P₂N₂H₁₈S₂ groups, and the shortest contact between those is H–H at 2.16 Å. Between atoms other than H it is C–C at 3.47 Å.", "The formation energy is relative to N₂ molecules, H₂ molecules, ferromagnetic fcc Ni, graphite, black P (measured enthalpies usually start from red P or else from white P, which lies higher) and orthorhombic S₈.", "No moments survive from a start with parallel spins.", "The band gap is direct, at Γ."]}, "run_times": {"relaxation_and_ground_state": ["The learned potential PET-OMat, first guess at the structure, which DFT may not use (66 atoms): 31 s on 4 vCPUs (AMD EPYC).", "r²SCAN+rVV10 single point, 2 runs (66 atoms, 12 k-points, spin-polarised): 11 to 33 s each on 16 vCPUs.", "r²SCAN+rVV10 relaxation, 5 runs (66 atoms): from 11 s (18 k-points, 2 steps) to 37 s (60 k-points, 2 steps) on 16 vCPUs, summing to 1.7 min.", "r²SCAN+rVV10 single point with band energies, 2 runs (66 atoms, 18 k-points): 20 s (bands at 17 k-points) and 29 s (bands at 56 k-points) on 16 vCPUs (Intel Xeon).", "Together these used 55 vCPU-minutes."]}}